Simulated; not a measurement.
{"what": "The passage of one NO molecule from the gas through monolayer h-BN with a six-atom hole (one ring) whose 6 rim atoms each carry one H.", "series": ["Gases through monolayer h-BN with a six-atom hole (one ring) whose 6 rim atoms each carry one H (the gas changes)", "NO through openings in monolayer h-BN (the opening changes)", "NO through sheets with a six-atom hole (one ring) whose 6 rim atoms each carry one H (the sheet changes)"], "method": "Plane-wave PAW DFT in VASP 6.6.1, with Gaussian smearing of 0.01 eV, and a correction of the energy for the cell's dipole. Structures, and every value that names no other method, are from r²SCAN+rVV10 on Γ alone, at its own lattice constant. Structures, paths and vibrations are on quicker settings (450 eV, coarser grids and softer datasets), and the values under energies are single points at 500 eV. At each minimum and top the next lower total moment was tried too. So was the next higher, if the free guest and the empty sheet have that much, if moments were opposed, or if the gap for turning a spin was under 1.2 eV. Where a low-lying state had two or more unpaired electrons on separate atoms, one start with those opposed was tried as well. The values of HSE06+D3(BJ), rev-vdW-DF2, RPBE+D3(0) are single points at those structures, from r²SCAN+rVV10's lowest spin state and any of another total within 0.4 eV, and not their own minima or saddles. D3 is added by the library dftd3, with no three-body term. The periodic cell is neutral, with one guest, and the sheet free-standing, with no substrate or field. Spin is collinear, with no spin–orbit coupling. Energies are static, with no zero-point or thermal terms, except where they say so.", "search": "The learned potential PET-MAD-S 1.6 proposed the structures. It relaxed the gas from 36 random places and turns within the sheet, each at a fixed height and within 3.1 Å of the defect's middle, and from ten above it. From 3 of the lowest of those in which the gas and the sheet stayed whole, it pulled the gas out to both sides, which gave 3 whole ways through. r²SCAN+rVV10 followed the lowest from end to end, by our own optimiser: each image was relaxed across the path, with a spring to its proposed place, and the saddles of any highest humps were then converged with no spring. A saddle's order was tested only in the gas's own vibrations. Minima were relaxed in r²SCAN+rVV10 with every atom free and the cell fixed. No way was tried on which the gas comes out in pieces or changes atoms with the sheet, and reactions weren't searched for, so a lower route or minimum may exist.", "lab_check": "This kind missed four of its five marks against measurements, in r²SCAN+rVV10, one of them only for want of two rates. The barriers out of bilayer silica's cage for Ar, Kr and Xe are 1% under, 11% over and 22% over those that we infer from release temperatures on Ru (Zhong et al., Adv. Funct. Mater. 29, 1806583), so their rise from Ar to Xe is 57% too steep. Ten wells on graphene are 19% deeper in all than values scaled from graphite's, and neon's twice as deep. Three wells' heights are within 4%. Of twelve measured limits on rates through perfect sheets, ten are met, and for two we have no rate. We found no measured barrier for a known vacancy, boundary or hole, so those are unchecked.", "known_errors": "The search can miss a lower path or minimum. Eight random cases were searched again, harder and from another seed: seven gave the same within 2 meV, and one a top 16% higher. In cells 1.8 times as large, three cases on graphene and h-BN had tops and wells within 7%. The other functionals are at the main one's lattice constant, so part of their spread is strain. In graphene and h-BN, RPBE gains about 0.8 eV for each Å by which the sheet's bonds lengthen in all, which can be most of a low barrier, and rev-vdW-DF2 a third of that. On the chalcogenides that turns the relaxations' noise into up to 0.01 eV, or all of helium's well. ", "definitions": "Energies count from the free, relaxed gas and the empty sheet, unless they say otherwise. The path runs from above the sheet to below it. A height is that of the gas's centre of mass over the sheet's middle plane, as that lies about the opening. A well is a minimum in which the gas is whole, and none of its atoms lies within 1.2 times their covalent radii's sum of one of the sheet's. A minimum that fails that test counts as bonded, but for a noble gas's. The energy that is simply called the well's is that of the lowest before the path's first hump, or where the faces are alike, of any deeper one after its last, whose mirror image would come first. One within the opening is any between the first and last humps, and can lie outside the sheet. The contacts are the shortest, and the tightest for the atoms' covalent radii, and needn't be whole shells. An element's widening is the mean move, away from the gas and within the sheet's plane, of its atom that is nearest to the gas and any up to 0.3 Å further. A tilt is the angle of the line from its N to its O from the upward normal.", "doubts": ["Some of these results are doubtful; see the notes after them."], "empty_sheet": {"cell": "B33N33H6", "lattice_constant_A": 2.498, "faces_are_alike": true, "widest_straight_channel_radius_to_the_nuclei_A": 1.72, "buckling_A": 0.01, "cell_moment_muB": 0, "gap_between_the_cells_levels_at_Γ_eV": {"r²SCAN+rVV10": 4.93, "HSE06+D3(BJ)": 5.62}, "about": "It was relaxed from the lowest form that an earlier search, in our DFT code, had found from starts near the plain cut. One whose atoms have hopped to other sites could be lower.", "largest_move_as_the_opening_relaxed_A": 0.17}, "free_gas": {"bonds_A": ["N–O 1.159"], "moment_muB": {"r²SCAN+rVV10": 1.0, "HSE06+D3(BJ)": 1.0, "rev-vdW-DF2": 1.0, "RPBE+D3(0)": 1.0}}, "outcome": "The search met a minimum in which the gas has broken, 1.56 eV under the free gas in r²SCAN+rVV10, which includes any change in the sheet's own form. The barrier to that wasn't calculated.", "energies": {"top_over_the_free_gas_eV": {"r²SCAN+rVV10": 1.11, "HSE06+D3(BJ)": 1.33, "rev-vdW-DF2": 1.08, "RPBE+D3(0)": 0.94}, "well_over_the_free_gas_eV": {"r²SCAN+rVV10": -0.148, "HSE06+D3(BJ)": -0.095, "rev-vdW-DF2": -0.128, "RPBE+D3(0)": -0.13}, "bonded_minimum_over_the_free_gas_eV": {"r²SCAN+rVV10": -1.56, "HSE06+D3(BJ)": -1.43, "rev-vdW-DF2": -1.46, "RPBE+D3(0)": -1.26}, "top_over_the_well_eV": {"r²SCAN+rVV10": 1.25, "HSE06+D3(BJ)": 1.42, "rev-vdW-DF2": 1.2, "RPBE+D3(0)": 1.07}}, "agreement": {"top_over_the_free_gas": "The 4 functionals span 0.39 eV (35% of r²SCAN+rVV10's value), and agree on the sign.", "well_over_the_free_gas": "The 4 functionals span 0.053 eV (36% of r²SCAN+rVV10's value), and agree on the sign.", "note": "At the top the sheet's bonds are 0.41 Å longer in all than when it is empty. By a fit across our cases, that alone lowers RPBE+D3(0)'s value by about 0.3 eV, as the sheet isn't at its own lattice constant, so the spread here isn't that of the fully relaxed methods."}, "the_gas's_vibrations_per_cm": {"about": "Harmonic, with the sheet held still, and negative where imaginary. Those under about 100 are within the noise.", "free": [1979], "at_the_top": [72, 146, 196, 230, 1908], "along_the_path": -109}, "what_zero_point_energy_would_add_to_the_top_eV": 0.036, "rates": {"about": "Passages a second through one opening, from the gas at 1 bar, by harmonic transition-state theory with no tunnelling: the prefactor times exp(−top/kT). The prefactor has the ideal gas's free energy, and its vibrations and zero-point energy, free and at the top, with the sheet held still and soft or imaginary modes taken as at least 50 cm⁻¹. It counts one saddle, however many alike there are, and assumes that the opening is empty, so it's rough, by a factor of ten or more. A method whose rate would exceed that at which the gas arrives at the channel is left out.", "at_25_C": {"the_gas's_entropy_J_per_mol_K_without_its_orbital_degeneracy": 205, "log10_of_arrivals_per_s": 8.4, "log10_of_the_prefactor_per_s": 4.5, "log10_of_the_rate_per_s": {"r²SCAN+rVV10": -14.3, "HSE06+D3(BJ)": -18.0, "rev-vdW-DF2": -13.8, "RPBE+D3(0)": -11.4}, "spread_in_decades": 6.6}, "at_400_C": {"the_gas's_entropy_J_per_mol_K_without_its_orbital_degeneracy": 230, "log10_of_arrivals_per_s": 8.2, "log10_of_the_prefactor_per_s": 5.0, "log10_of_the_rate_per_s": {"r²SCAN+rVV10": -3.3, "HSE06+D3(BJ)": -4.9, "rev-vdW-DF2": -3.1, "RPBE+D3(0)": -2.0}, "spread_in_decades": 2.9}}, "well_before_the_top": {"height_A": 2.37, "from_the_axis_A": 0.88, "tilt_degrees": 99, "own_bonds_A": ["N–O 1.158"], "closest_contacts_A": ["N to B 3.05", "N to H 2.89"], "bader_charge_e": -0.01, "largest_move_of_a_sheet_atom_A": 0.44, "cell_moment_muB": {"r²SCAN+rVV10": 1.0, "HSE06+D3(BJ)": 1.0, "rev-vdW-DF2": 1.0, "RPBE+D3(0)": 1.0}, "gap_between_the_cells_levels_at_Γ_eV": {"r²SCAN+rVV10": 0.99, "HSE06+D3(BJ)": 2.81}}, "bonded_minimum": {"about": "Like atoms of the gas and the sheet may have changed places here, so its bonds are shown only by its structure.", "cell_moment_muB": {"r²SCAN+rVV10": 1.0, "HSE06+D3(BJ)": 1.0, "rev-vdW-DF2": 1.0, "RPBE+D3(0)": 1.0}, "gap_between_the_cells_levels_at_Γ_eV": {"r²SCAN+rVV10": 2.27, "HSE06+D3(BJ)": 3.3}}, "top_of_the_path": {"height_A": 0.18, "from_the_axis_A": 0.18, "tilt_degrees": 148, "own_bonds_A": ["N–O 1.163"], "closest_contacts_A": ["O to H 2.08", "O to H 2.08", "N to H 2.27", "N to H 2.27", "N to H 2.27", "O to H 2.23"], "bader_charge_e": -0.04, "widening_A": {"H": 0.14}, "largest_move_of_a_sheet_atom_A": 1.39, "cell_moment_muB": {"r²SCAN+rVV10": 1.0, "HSE06+D3(BJ)": 1.0, "rev-vdW-DF2": 1.0, "RPBE+D3(0)": 1.0}, "gap_between_the_cells_levels_at_Γ_eV": {"r²SCAN+rVV10": 0.96, "HSE06+D3(BJ)": 2.6}, "energy_of_deforming_the_sheet_alone_eV": 0.64}, "path": {"about": "In r²SCAN+rVV10 on the quicker settings, with the smearing's entropy. Here energies count from the first image, in which the gas is already near the sheet, at about -0.08 eV from the free gas. The images include the saddles that were climbed. The others are only roughly relaxed, on springs, and can lie a few per cent over those. Of two humps that mirror each other only one was climbed.", "images_height_A": [3.38, 2.85, 2.32, 1.9, 1.83, 1.28, 0.88, 0.49, 0.18, -0.49, -0.95, -1.42, -1.92, -2.35, -2.85, -3.38], "images_eV": [0.0, -0.04, -0.04, 0.05, 0.0, 0.29, 0.63, 1.01, 1.15, 0.95, 0.59, 0.3, 0.08, -0.02, -0.04, -0.01], "images_tilt_degrees": [80, 81, 85, 86, 95, 97, 103, 112, 148, 136, 141, 149, 163, 171, 175, 175], "images_cell_moment_muB": [1.0, 1.0, 1.0, 1.0, 1.0, 1.0, 1.0, 1.0, 1.0, 1.0, 1.0, 1.0, 1.0, 1.0, 1.0, 1.0], "saddles": [{"height_A": 0.18, "eV": 1.15}]}, "structures": {"about": "Cartesian positions in Å, from r²SCAN+rVV10, of the guest and then of 24 of the sheet's atoms about its way.", "cell": [[14.99, 0.0, 0.0], [-7.495, 12.982, 0.0], [0.0, 0.0, 14.0]], "empty": ["B -1.25 3.61 0.00", "N 0.00 2.95 0.00", "B 2.50 -2.89 0.00", "N 2.55 -1.47 0.00", "B 2.53 1.46 0.01", "N 3.75 0.73 0.00", "B 1.25 3.61 0.00", "N 2.51 2.88 0.00", "B 3.75 -0.72 0.00", "N -3.75 0.73 0.00", "B -2.50 -2.89 0.00", "N -1.24 -3.61 0.00", "B -3.75 -0.72 0.00", "N -2.55 -1.47 -0.01", "B -2.53 1.46 0.00", "N -2.51 2.88 0.00", "B 0.00 -2.92 0.00", "N 1.24 -3.61 0.00", "H 0.00 -1.72 0.00", "H -1.68 -0.97 -0.01", "H -1.49 0.86 0.00", "H 0.00 1.94 0.00", "H 1.49 0.86 0.01", "H 1.68 -0.97 0.01"], "well_before_the_top": ["N -1.32 0.68 2.44", "O -0.33 0.10 2.25", "B -1.25 3.61 -0.10", "N 0.00 2.94 -0.07", "B 2.51 -2.89 0.10", "N 2.55 -1.47 0.15", "B 2.53 1.46 0.05", "N 3.75 0.73 0.08", "B 1.25 3.61 -0.01", "N 2.50 2.88 0.02", "B 3.76 -0.72 0.10", "N -3.75 0.73 -0.17", "B -2.50 -2.89 -0.04", "N -1.24 -3.61 0.00", "B -3.76 -0.72 -0.12", "N -2.55 -1.47 -0.11", "B -2.53 1.46 -0.25", "N -2.51 2.89 -0.15", "B 0.00 -2.92 0.02", "N 1.25 -3.61 0.07", "H 0.00 -1.72 0.00", "H -1.68 -0.97 -0.16", "H -1.51 0.87 -0.44", "H 0.00 1.94 -0.11", "H 1.49 0.86 0.03", "H 1.68 -0.97 0.17"], "bonded_minimum": ["N -0.18 1.77 1.15", "O -1.55 1.00 -1.21", "B -1.28 3.63 0.13", "N -0.03 2.96 0.50", "B 2.50 -2.87 -0.12", "N 2.54 -1.45 -0.21", "B 2.52 1.48 -0.17", "N 3.74 0.75 -0.14", "B 1.24 3.62 0.23", "N 2.48 2.89 0.12", "B 3.75 -0.70 -0.17", "N -3.75 0.74 -0.13", "B -2.51 -2.87 0.06", "N -1.25 -3.59 0.05", "B -3.76 -0.70 -0.03", "N -2.55 -1.44 0.07", "B -2.56 1.51 -0.43", "N -2.50 2.91 -0.06", "B -0.01 -2.90 -0.02", "N 1.24 -3.60 -0.06", "H -0.01 -1.71 -0.07", "H -1.69 -0.95 0.21", "H -1.71 0.11 -1.52", "H 0.76 1.49 1.45", "H 1.50 0.94 -0.48", "H 1.67 -0.95 -0.24"], "top_of_the_path": ["N -0.44 0.26 0.74", "O 0.09 -0.05 -0.24", "B -1.25 3.62 -0.42", "N 0.02 2.96 -0.40", "B 2.51 -2.91 0.55", "N 2.59 -1.49 0.76", "B 2.58 1.53 0.60", "N 3.77 0.74 0.48", "B 1.26 3.61 -0.09", "N 2.50 2.89 0.14", "B 3.77 -0.72 0.55", "N -3.77 0.73 -0.57", "B -2.50 -2.89 -0.10", "N -1.25 -3.61 0.13", "B -3.76 -0.73 -0.42", "N -2.55 -1.50 -0.41", "B -2.59 1.49 -0.85", "N -2.51 2.91 -0.57", "B -0.03 -3.00 0.60", "N 1.24 -3.64 0.48", "H -0.11 -1.95 1.15", "H -1.70 -1.03 -0.65", "H -1.66 0.96 -1.38", "H 0.04 1.99 -0.65", "H 1.64 1.07 1.16", "H 1.73 -1.00 0.93"]}, "notes_on_the_results": {"doubts": ["At the bonded minimum the guest has pulled one of the sheet's atoms from its place."]}, "run_times": ["r²SCAN+rVV10 relaxations of the perfect sheet's unit in VASP, at eight lattice constants (2 atoms): 412 s on 8 vCPUs (AMD EPYC).", "r²SCAN+rVV10 relaxation in VASP, with any trials of other spin states, 10 runs (72 to 74 atoms): 176 to 8,250 s each on 16 vCPUs (AMD EPYC, Intel Xeon).", "r²SCAN+rVV10 relaxation in VASP, with any trials of other spin states (2 atoms): 1,289 s on 8 vCPUs (Intel Xeon).", "a search for resting places and paths, by the learned potential PET-MAD-S 1.6 (74 atoms): 1,043 s on 8 vCPUs (AMD EPYC).", "r²SCAN+rVV10 relaxation of one image across its path, in VASP, 17 runs (74 atoms): 610 to 3,044 s each on 16 vCPUs (AMD EPYC, Intel Xeon).", "r²SCAN+rVV10 search for a saddle in VASP, with the guest's vibrations and any trials of other spin states there (74 atoms): 8,276 s on 16 vCPUs (AMD EPYC).", "single points in VASP, with any trials of other spin states, by r²SCAN+rVV10, rev-vdW-DF2, RPBE+D3(0), 4 runs (72 to 74 atoms): 350 to 2,250 s each on 16 vCPUs (AMD EPYC, Intel Xeon).", "single points in VASP, with any trials of other spin states, by r²SCAN+rVV10, HSE06+D3(BJ), 4 runs (72 to 74 atoms): 269 to 832 s each on 32 vCPUs (AMD EPYC, Intel Xeon).", "single points in VASP, with any trials of other spin states, by r²SCAN+rVV10 (72 atoms): 256 s on 16 vCPUs (AMD EPYC).", "the guest's vibrations by finite differences, in r²SCAN+rVV10, in VASP (2 atoms): 1,518 s on 8 vCPUs (AMD EPYC).", "single points in VASP, with any trials of other spin states, by r²SCAN+rVV10, rev-vdW-DF2, RPBE+D3(0) (2 atoms): 642 s on 8 vCPUs (Intel Xeon).", "single points in VASP, with any trials of other spin states, by r²SCAN+rVV10, HSE06+D3(BJ) (2 atoms): 350 s on 8 vCPUs (Intel Xeon).", "single points in VASP, with any trials of other spin states, by r²SCAN+rVV10 (2 atoms): 184 s on 8 vCPUs (Intel Xeon)."]}